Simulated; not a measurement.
{"step": "Ta(CH3O)4* → Ta(CH3O)3* + CH3O*", "face": "TaSi₂(10-12)", "about": "Part of a network of reactions for the thermal atomic layer deposition of TaSi2 on itself. The slab was cut from the crystal at rev-vdW-DF2's lattice (a = 4.800, c = 6.586 Å), and is 7.6 Å thick, with its lowest 52% of atoms held and Si outermost. In rev-vdW-DF2 it had the lowest surface energy of 24 endings of 6 low-index faces that aren't polar, each in its smallest cell, at chemical potentials midway between those of the film's equilibria with its two neighbouring solids. In rev-vdW-DF2's tests of this slab with Cl, CO and an adatom, a finer k-mesh than the energies' moved an energy of adsorption by up to 0.009 eV (0.6%), a wider cell (where the site was the same) by 0.01 eV (0.7%), and more held layers by 0.06 eV (3.8%), where the percentages are of those energies' mean size.", "method": "Plane-wave PAW DFT in our DFT code. rev-vdW-DF2 made the structures and vibrations, from starts that learned potentials proposed, and r²SCAN+rVV10, optB88-vdW and RPBE are single points on those structures. optB88-vdW is close kin to rev-vdW-DF2, so their agreement shows little, and RPBE has no dispersion, so it binds large fragments too weakly. A star marks what is adsorbed. Each fragment is alone in its cell on a clean face, where a film that grows is crowded and rough. Energies are electronic, with no zero-point energy unless they say so. The slab is Ta27Si60, with its lowest 45 atoms held, in a cell of 1.53 nm² by 25 Å, with a dipole correction. Its k-mesh is 2×2 shifted for structures and 3×3 shifted for energies, which are extrapolated from a Gaussian smearing of 0.2 eV. Each energy had a search for lower electronic states. rev-vdW-DF2's also tested for a magnet, and the other methods have spin only where it found one. Wavenumbers are with the slab held still, so by the reduced mass the stretch of a bond to one of its atoms is too low, by up to about half where that atom is much the lighter. Reactants and products are each at their lowest found, and apart, from runs that aren't among those timed here. Atoms count as bonded within 1.22 times the sum of their covalent radii plus 0.1 Å, and hollows of different stacking aren't told apart.", "search": "The learned potential PET-MAD began 18 scans and 40 guesses with the bonds half made, and refined the lowest, which it also tried at 24 other places. Another learned potential climbed from 32 copies of the lowest tops. DFT tried 4 of the lowest paths, and a lower one may exist. Moves between sites and conformers are taken to be faster than the step. One calculator jumped between all these structures, which is the likely cause of any warning on its trajectory's energy.", "known_errors": ["Against 15 barriers of small molecules on Ru, Rh, Ir and NiAl, derived from measurements (three are those of functionals that match molecular beams, one of them RPBE), the mean absolute error was 0.41 eV (46% of the mean size) in rev-vdW-DF2, 0.50 (55%) in r²SCAN+rVV10, 0.35 (39%) in optB88-vdW and 0.16 (18%) in RPBE. On average rev-vdW-DF2 put the 7 from the gas 0.56 eV (77%) too low, the 5 splittings on the surface 0.29 eV (31%) too low and the 3 recombinations 0.28 eV (22%) too high. In rev-vdW-DF2, 29 differences between them of over 0.2 eV (0.87 on average) were 58% off, and 86% had the right sign. So rev-vdW-DF2 missed our pass mark (0.2 eV and 25%, with differences under 50% off and 85% right in sign). RPBE met it. Trends between faces are barely tested. No measured case had a halogen, a precursor or a large ligand, or was on Mo or a silicide.", "In all 26 whole reactions that were checked against tabulated enthalpies (of metal halides, carbonyls and RuO₄), all four methods put the way from the gaseous precursor to the film too far uphill, by a mean 1.6 to 1.9 eV a molecule (47% to 57% of the mean size). Their spread doesn't show this error, and how it's shared among the steps is unknown.", "A random 162 steps were searched again on PET-MAD alone, about three times as hard and from another seed. In rev-vdW-DF2 its top was over 0.1 eV lower (about 14% of a typical barrier) in 24, and that much higher in 11. Only 10 of the lower ones were converged saddles that lead to the products, and those were at most 0.5 eV lower.", "As a test of the program alone, VASP made r²SCAN+rVV10 single points on the same structures for 1099 steps of smaller fragments without spin. Its barriers differed from our DFT code's by a mean 0.004 eV (0.6% of their mean size), and by at most 0.03."], "outcome": "The top is a saddle that was converged on DFT's forces, with a negative curvature along its mode. DFT relaxations from its two sides gave the structures before and after it. Those could stop at 0.05 eV/Å, so either may be a shelf and no true minimum.", "top_above_the_reactants_eV": {"rev-vdW-DF2": 0.69, "r²SCAN+rVV10": 0.72, "optB88-vdW": 0.73, "RPBE": 1.16, "range": "0.47 eV, 57% of their mean size (0.04 eV without RPBE)"}, "reaction_energy_eV": {"rev-vdW-DF2": -0.2, "r²SCAN+rVV10": -0.35, "optB88-vdW": -0.1, "RPBE": 0.24, "range": "0.59 eV, 265% of their mean size (0.25 eV without RPBE)", "signs": "differ, but only by RPBE's"}, "rates": {"about": "By transition-state theory, at kT/h over the highest in free energy of the top and the two sides, with no tunnelling, diffusion or count of equivalent paths. Where two fragments meet, a constant is per site, and is to be multiplied by both coverages. The adsorbate's atoms vibrate harmonically on a rigid slab, with imaginary modes and those under 50 cm⁻¹ raised to that, which understates the entropy of what is loosely bound.", "°C": [200, 300, 400], "forward": {"rev-vdW-DF2_zero_point_change_to_the_top_eV": -0.01, "rev-vdW-DF2_prefactor_over_the_top_at_300_°C_per_s": "1.7e+11", "log10_rate_constant_per_s": {"rev-vdW-DF2": [4.0, 5.3, 6.1], "r²SCAN+rVV10": [3.7, 5.0, 5.9], "optB88-vdW": [3.5, 4.9, 5.8], "RPBE": [-1.0, 1.1, 2.6], "range": [5.0, 4.2, 3.5], "range_without_RPBE": [0.5, 0.4, 0.3]}}, "backward": {"rev-vdW-DF2_zero_point_change_to_the_top_eV": -0.02, "rev-vdW-DF2_prefactor_over_the_top_at_300_°C_per_s": "6.8e+12", "log10_rate_constant_per_s": {"rev-vdW-DF2": [3.5, 5.2, 6.3], "r²SCAN+rVV10": [1.6, 3.6, 5.0], "optB88-vdW": [4.1, 5.7, 6.8], "RPBE": [3.2, 4.9, 6.1], "range": [2.5, 2.1, 1.8], "range_without_RPBE": [2.5, 2.1, 1.8]}}}, "in_rev-vdW-DF2": {"apart": {"Ta(CH3O)4*": "Ta to 2 Si and 1 Ta; O to 1 Si", "Ta(CH3O)3*": "Ta to 4 Si and 2 Ta; O to 1 Ta (×2)", "CH3O*": "O to 1 Si and 1 Ta"}, "along_the_path": {"before": {"eV_against_the_top_on_the_structures_mesh": -0.43, "parting_Ta1–O6_Å": 2.22, "bonded": "Ta to 4 Si and 2 Ta; O to 1 Si (×2); O to 1 Ta"}, "top": {"eV_against_the_top_on_the_structures_mesh": 0.0, "parting_Ta1–O6_Å": 3.33, "bonded": "Ta to 4 Si and 2 Ta; O to 1 Si (×2); O to 1 Ta"}, "after": {"eV_against_the_top_on_the_structures_mesh": -0.37, "parting_Ta1–O6_Å": 4.0, "bonded": "Ta to 4 Si and 2 Ta; O to 1 Si and 1 Ta; O to 1 Ta; O to 1 Si"}}, "at_the_top": {"bonds_to_the_slab_Å": {"Ta1–Si(s)": [2.59, 2.95, 3.12, 3.16], "Ta1–Ta(s)": [2.93, 3.15], "O6–Si(s)": [1.69], "O11–Ta(s)": [2.27], "O21–Si(s)": [1.87]}, "own_bonds_Å": {"C2–O6": 1.43, "Ta1–O11": 1.99, "C7–O11": 1.43, "Ta1–O16": 1.9, "C12–O16": 1.41, "Ta1–O21": 2.13, "C17–O21": 1.45}, "bader_charge_e": -0.96, "bader_charges_e": {"Ta1": 1.8, "C2": 0.49, "O6": -1.36, "C7": 0.47, "O11": -1.18, "C12": 0.51, "O16": -1.11, "C17": 0.44, "O21": -1.3}, "work_function_eV": {"clean": 4.94, "with_it": 3.8}, "d_band_centre_of_the_bonded_atoms_when_clean_eV": 0.59, "largest_move_of_a_slab_atom_Å": 0.22, "wavenumbers_cm-1": "138i 53 66 70 76 86 92 93 108 110 113 126 141 148 159 172 192 217 235 239 249 286 328 400 477 479 487 950 1000 1033 1078 1115 1124 1128 1132 1136 1144 1144 1150 1409 1412 1414 1417 1420 1424 1426 1428 1432 1433 1437 1442 2899 2906 2906 2940 2961 2966 2984 2987 2991 3001 3018 3042", "structure_Å": "Ta1 0.00 0.00 0.98; C2 -2.22 -3.17 2.03; H3 -2.96 -3.88 1.63; H4 -2.69 -2.17 2.08; H5 -1.93 -3.49 3.04; O6 -1.04 -3.15 1.23; C7 1.65 -2.23 2.30; H8 0.99 -1.96 3.15; H9 2.68 -1.91 2.52; H10 1.62 -3.32 2.14; O11 1.20 -1.57 1.11; C12 1.01 2.28 2.99; H13 1.22 2.15 4.06; H14 0.22 3.05 2.87; H15 1.92 2.63 2.48; O16 0.59 1.05 2.44; C17 -2.40 0.90 2.93; H18 -3.43 0.56 3.15; H19 -2.39 2.00 2.84; H20 -1.72 0.57 3.72; O21 -1.99 0.30 1.67; Ta(s) -1.24 -0.49 -1.63; Ta(s) 1.74 -1.63 -1.08; Si(s) -0.26 2.00 -0.65; Si(s) 2.47 0.90 -0.35; Si(s) -0.80 -2.73 -0.39; Si(s) -2.92 0.66 0.10"}}, "doubts": ["Some of these results are doubtful; see the notes after them."], "notes_on_the_results": {"doubts": ["Ta(CH3O)3* moves an atom of the slab by 0.99 Å, so it doesn't simply lie on the face as that was cut."]}, "run_times": ["a search for a fragment's poses with the learned potential PET-MAD (108 atoms): 751 s on 16 vCPUs (AMD EPYC).", "a search for a step's saddles with the learned potential PET-MAD (108 atoms): 1,217 s on 16 vCPUs (Intel Xeon).", "rev-vdW-DF2 search for a saddle and its ends in our DFT code, with the learned potential PET-MAD choosing the steps, 2 runs (108 atoms): 2,621 to 6,902 s each on 16 vCPUs (Intel Xeon).", "rev-vdW-DF2 relaxation of a slab in our DFT code (87 atoms): 36 s on 16 vCPUs (AMD EPYC).", "rev-vdW-DF2 single point on a slab in our DFT code, with a search for lower electronic states, 3 runs (87 to 108 atoms): 24 to 762 s each on 16 vCPUs (AMD EPYC, Intel Xeon).", "r²SCAN+rVV10 single point on a slab in our DFT code, with a search for lower electronic states, 2 runs (87 to 108 atoms): 135 to 198 s each on 16 vCPUs (AMD EPYC).", "optB88-vdW single point on a slab in our DFT code, with a search for lower electronic states, 2 runs (87 to 108 atoms): 43 to 91 s each on 16 vCPUs (AMD EPYC).", "RPBE single point on a slab in our DFT code, with a search for lower electronic states, 2 runs (87 to 108 atoms): 48 to 82 s each on 16 vCPUs (AMD EPYC, Intel Xeon).", "searches for saddles and their ends with a learned potential, and not DFT (108 atoms): 29 s on one shared H100.", "rev-vdW-DF2 force constants of an adsorbate by finite differences in our DFT code, 4 runs (108 atoms): 539 to 1,873 s each on 16 vCPUs (AMD EPYC)."]}